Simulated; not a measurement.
{"series": "ZrO2 with 2 X on cation sites, 2 Gd on cation sites and 2 anion vacancies, in a cell of 32 formula units, stress-free", "what_changes": "the element X", "about": "These values are gathered from the members' own records, and the series may have further members that aren't given here. A pair of members is compared in the methods that have both. The methods disagree on it if two put it in opposite orders, each by more than any stated margin, and it's otherwise too close to tell if one is within that margin. Signs are counted likewise. A percentage is null where the mean size is within the margin. Agreement between methods doesn't show that they're right.", "quantities": [{"quantity": "the monoclinic (P2₁/c) phase's energy over the polar phase's, in meV per formula unit", "methods_and_checks": ["DFT, from structures that the learned potential PET-MAD proposed. Each semilocal functional has its own relaxations, and any other method is a single point on those of r²SCAN+rVV10. The nearest checks against measurements follow, for r²SCAN+rVV10. The tetragonal phase's energy over the monoclinic's at 0 K, against the heats of that change in hot HfO2 and ZrO2: 28% too high on 2 values (mark 30%); the change is 98% off. This missed our marks. Whether the dopants with which one lab found a high remanent polarisation (Y, La, Sr, Ba, Nd, Sm and Er) favour polar over monoclinic HfO2, at 6.25%, more than those with a low one (Al, Ga, In, Mg, Co and Ni): 42 of 42 pairs go the right way. This met our marks. The order within either group wasn't tested. Which way HfO2's phases move with more Y, Sr, Ba, Mg or Ce, against experiment: 5 of 6 go the right way. This met our marks. The wrong one is Mg's."], "members": [{"member": "La", "note": "The polar phase isn't kept in LDA. Its own record lists a doubt. The cell that is listed as the polar phase is strongly distorted, and lies 30% of the way to the tetragonal phase.", "r²SCAN": -13.7, "PBEsol": -14.3, "HSE06": -23.6}, {"member": "Al", "note": "Its own record lists a doubt. Of two searches for the stress-free polar phase, before any neutral vacancy was added, the less distorted cell was kept, which lay 14% of the way to another phase or variant. The other, at 27%, was 7 meV per formula unit lower in r²SCAN+rVV10.", "r²SCAN+rVV10": -33.5, "r²SCAN": -46.7, "PBEsol": -49.8, "LDA": -39.6, "HSE06": -56.2}, {"member": "Y", "note": "Its own record lists a doubt. Of two searches for the stress-free polar phase, before any neutral vacancy was added, the less distorted cell was kept, which lay 16% of the way to another phase or variant. The other, at 28%, was 18 meV per formula unit lower in r²SCAN+rVV10.", "r²SCAN+rVV10": -27.9, "r²SCAN": -40.7, "PBEsol": -41.2, "LDA": -29.5, "HSE06": -52.0}]}, {"quantity": "the tetragonal (P4₂/nmc) phase's energy over the polar phase's, in meV per formula unit", "methods_and_checks": ["DFT, from structures that the learned potential PET-MAD proposed. Each semilocal functional has its own relaxations, and any other method is a single point on those of r²SCAN+rVV10. The nearest checks against measurements follow, for r²SCAN+rVV10. The tetragonal phase's energy over the monoclinic's at 0 K, against the heats of that change in hot HfO2 and ZrO2: 28% too high on 2 values (mark 30%); the change is 98% off. This missed our marks. Whether the dopants with which one lab found a high remanent polarisation (Y, La, Sr, Ba, Nd, Sm and Er) favour polar over monoclinic HfO2, at 6.25%, more than those with a low one (Al, Ga, In, Mg, Co and Ni): 42 of 42 pairs go the right way. This met our marks. The order within either group wasn't tested. Which way HfO2's phases move with more Y, Sr, Ba, Mg or Ce, against experiment: 5 of 6 go the right way. This met our marks. The wrong one is Mg's."], "members": [{"member": "La", "note": "The polar phase isn't kept in LDA. Its own record lists a doubt. The cell that is listed as the polar phase is strongly distorted, and lies 30% of the way to the tetragonal phase.", "r²SCAN": -26.8, "PBEsol": -33.0, "HSE06": -27.3}, {"member": "Al", "note": "Its own record lists a doubt. Of two searches for the stress-free polar phase, before any neutral vacancy was added, the less distorted cell was kept, which lay 14% of the way to another phase or variant. The other, at 27%, was 7 meV per formula unit lower in r²SCAN+rVV10.", "r²SCAN+rVV10": -63.0, "r²SCAN": -53.9, "PBEsol": -58.8, "LDA": -80.5, "HSE06": -53.5}, {"member": "Y", "note": "Its own record lists a doubt. Of two searches for the stress-free polar phase, before any neutral vacancy was added, the less distorted cell was kept, which lay 16% of the way to another phase or variant. The other, at 28%, was 18 meV per formula unit lower in r²SCAN+rVV10.", "r²SCAN+rVV10": -56.2, "r²SCAN": -46.5, "PBEsol": -51.2, "LDA": -74.3, "HSE06": -45.7}]}, {"quantity": "the polar phase's gap, in eV", "methods_and_checks": ["DFT, from structures that the learned potential PET-MAD proposed. Each semilocal functional has its own relaxations, and any other method is a single point on those of r²SCAN+rVV10. The gap counts a defect's level. The nearest checks against measurements follow. The HSE06 gap, against a film of Hf0.5Zr0.5O2: 6% too high on 1 value (mark 10%). This met our marks."], "members": [{"member": "La", "note": "The polar phase isn't kept in LDA. Its own record lists a doubt. The cell that is listed as the polar phase is strongly distorted, and lies 30% of the way to the tetragonal phase.", "r²SCAN+rVV10": 4.1, "r²SCAN": 4.11, "PBEsol": 3.63, "HSE06": 5.2}, {"member": "Al", "note": "Its own record lists a doubt. Of two searches for the stress-free polar phase, before any neutral vacancy was added, the less distorted cell was kept, which lay 14% of the way to another phase or variant. The other, at 27%, was 7 meV per formula unit lower in r²SCAN+rVV10.", "r²SCAN+rVV10": 3.8, "r²SCAN": 3.89, "PBEsol": 3.39, "LDA": 3.32, "HSE06": 4.9}, {"member": "Y", "note": "Its own record lists a doubt. Of two searches for the stress-free polar phase, before any neutral vacancy was added, the less distorted cell was kept, which lay 16% of the way to another phase or variant. The other, at 28%, was 18 meV per formula unit lower in r²SCAN+rVV10.", "r²SCAN+rVV10": 3.89, "r²SCAN": 3.95, "PBEsol": 3.47, "LDA": 3.47, "HSE06": 4.99}], "agreement": {"margin": 0.03, "all methods": {"on_each_member's_sign": {"agree": 3, "disagree": 0}, "on_each_pair's_order": {"agree": 3, "disagree": 0}}, "r²SCAN against r²SCAN+rVV10": {"on_each_member's_sign": {"agree": 3, "disagree": 0}, "on_each_pair's_order": {"agree": 3, "disagree": 0}, "mean_difference": 0.0533, "mean_absolute_difference_as_percent_of_the_mean_size": 1.4, "mean_absolute_difference_in_changes_between_members_as_percent_of_their_mean_size": 26.7}, "PBEsol against r²SCAN+rVV10": {"on_each_member's_sign": {"agree": 3, "disagree": 0}, "on_each_pair's_order": {"agree": 3, "disagree": 0}, "mean_difference": -0.433, "mean_absolute_difference_as_percent_of_the_mean_size": 11.0, "mean_absolute_difference_in_changes_between_members_as_percent_of_their_mean_size": 20.0}, "HSE06 against r²SCAN+rVV10": {"on_each_member's_sign": {"agree": 3, "disagree": 0}, "on_each_pair's_order": {"agree": 3, "disagree": 0}, "mean_difference": 1.1, "mean_absolute_difference_as_percent_of_the_mean_size": 28.0, "mean_absolute_difference_in_changes_between_members_as_percent_of_their_mean_size": 0.0}, "LDA against r²SCAN+rVV10": {"on_each_member's_sign": {"agree": 2, "disagree": 0}, "on_each_pair's_order": {"agree": 1, "disagree": 0}, "mean_difference": -0.45, "mean_absolute_difference_as_percent_of_the_mean_size": 11.7, "mean_absolute_difference_in_changes_between_members_as_percent_of_their_mean_size": 66.7}}}]}